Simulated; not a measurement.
{"formula": "Cu4AgZn8", "space_group": "I4/mmm", "property": "Bader charges", "method": {"name": "r²SCAN, with Bader's analysis of the density", "program": "our DFT code", "known_error": "In our tests on over 100 crystals, our DFT code's and VASP's mean charges of an element differed by 0.01 e in the median, and by about 0.3 e at most, in perchlorates, where our DFT code's match a calculation with all the electrons."}, "notes": ["Sites are numbered by element in the order of the structure's list, and are given only where an element's atoms differ by 0.05 e or more.", "A Bader charge is not an oxidation state: in a salt it's usually smaller, and in an alloy it also counts how the atoms share the space.", "Our own script averages the atoms' charges, and gives any maximum of the density on a bond between two like atoms of a non-metal or metalloid to those atoms.", "Electrons between the atoms, as in an electride, count as an atom's unless the density has a maximum there."], "structure": {"cell": {"a": 8.495, "c": 4.938}, "sites": [["Cu", "8f", 0.25, 0.25, 0.25], ["Ag", "2a", 0, 0, 0], ["Zn", "8i", 0.3389, 0, 0], ["Zn", "8j", 0.285, 0.5, 0]], "relaxed_in": "r²SCAN", "starting_structure": "a calculated one from the Alexandria database"}, "values": {"mean_charges_e": {"Cu": -0.24, "Ag": 0.01, "Zn": 0.12}, "charges_of_unlike_sites_e": {"Zn1": 0.15, "Zn2": 0.09}, "mean_basin_volumes_Å3": {"Cu": 12.7, "Ag": 18.6, "Zn": 13.6}}, "ground_state": {"method": "r²SCAN", "program": "our DFT code", "energy_above_hull_meV_per_atom": 38, "magnetic_order": "none"}, "run_times": {"this_property": ["Our DFT code, r²SCAN single point with Bader charges (13 atoms, 500 k-points): 36 s on 4 vCPUs (AMD EPYC)."]}}